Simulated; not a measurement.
{"formula": "TaNiRuIr", "space_group": "Pmmm", "property": "orbital make-up of the electronic states", "method": {"name": "r²SCAN, with Löwdin's projections of the states", "program": "our DFT code", "known_error": "In our tests on 61 crystals, our DFT code and VASP agreed within 0.05 eV on a centre and 1 point on a share nine times in ten, but another choice of orbitals often changes a share by 10 to 60% of itself, and typically moves a centre by 0.1 eV, or by 0.3 for an early metal's d and 0.7 for a metal's p."}, "notes": ["Our DFT code projects the states on free atoms' orbitals, made orthogonal by Löwdin's method, and our own script averages over energy, so counts and shares are approximate.", "A shell's centre is the mean energy of the middle 80% of its filled states, over all its element's atoms, and its marks are the means around their 10% and 90% points. Its count includes its share of the bonds, so a formally empty shell has one too.", "Energies are from the Fermi level, and states are counted down to −12 eV, or −17 for Ta 5d. A shell may have gaps between its marks, so its centre is a mean and needn't be a level. Weight in a distant band can pull a mark far out, and the centre too.", "Densities of states are of both spins, and are converged to about 5%, except beside narrow peaks and in dips. Those at the Fermi level are averaged over about 0.1 eV, so beside a steep edge they take in its tail.", "The rest of the states lies in shells that aren't named, such as most elements' outer s, or in no orbital, as between the atoms. Most metals' empty p shells aren't projected on, so their neighbours' counts and shares take in part of that weight.", "These states are calculated without spin–orbit coupling, which would split Ir 5d and Ta 5d."], "values": {"filled_shells": {"Ta 5d": {"electrons_per_atom": 3.9, "centre_eV": -3.56, "lower_mark_eV": -5.9, "upper_mark_eV": -1.1}, "Ni 3d": {"electrons_per_atom": 8.7, "centre_eV": -2.25, "lower_mark_eV": -4.2, "upper_mark_eV": -1.1}, "Ru 4d": {"electrons_per_atom": 7.3, "centre_eV": -2.9, "lower_mark_eV": -5.5, "upper_mark_eV": -0.7}, "Ir 5d": {"electrons_per_atom": 7.9, "centre_eV": -3.62, "lower_mark_eV": -5.6, "upper_mark_eV": -1.1}}, "states_at_the_fermi_level_per_eV_per_atom": 0.55, "mean_states_per_eV_per_atom_in_ranges_from_the_fermi_level": {"−1.5 to 0 eV": 0.99, "−0.3 to 0 eV": 0.5, "0 to 0.3 eV": 0.72, "0 to 1.5 eV": 0.51}, "shares_at_the_fermi_level_percent": {"Ru 4d": 36, "Ir 5d": 27, "Ni 3d": 21, "Ta 5d": 8, "the rest": 8}, "states_at_the_fermi_level_per_eV_per_atom_of_its_element": {"Ta 5d": 0.17, "Ni 3d": 0.46, "Ru 4d": 0.79, "Ir 5d": 0.59}}, "structure": {"cell": {"a": 3.69, "b": 3.831, "c": 3.916}, "sites": [["Ta", "1a", 0, 0, 0], ["Ni", "1g", 0, 0.5, 0.5], ["Ru", "1f", 0.5, 0.5, 0], ["Ir", "1d", 0.5, 0, 0.5]], "relaxed_in": "r²SCAN", "starting_structure": "a calculated one from the Alexandria database"}, "ground_state": {"method": "r²SCAN", "program": "our DFT code", "energy_above_hull_meV_per_atom": 7, "magnetic_order": "none"}, "notes_on_the_results": {"notes": ["Within 1.5 eV of the Fermi level the density of states, per eV and atom and averaged over about 0.1 eV, is highest (1.77) at the lower end of that range. Within 1.5 eV of the Fermi level it is lowest (0.17) at +0.80 eV."]}, "run_times": {"this_property": ["Our DFT code, r²SCAN single point with density of states (4 atoms, 810 k-points, 5,202-point k-mesh for the density of states): 37 s on 4 vCPUs (AMD EPYC)."]}}